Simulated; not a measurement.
{"property": "capture of carriers at a defect's level", "host": "wurtzite AlN", "formula": "AlN", "space_group": "P6_3mc", "defect": "Sc on a site of Al next to a vacancy of N", "symbol": "Sc_Al–v_N", "level": "(0/-1)", "series": ["Capture at the levels of Sc_Al–v_N in wurtzite AlN", "Capture at the (0/-1) level of Sc_Al in wurtzite AlN, alone and with a neighbouring defect", "Capture at the (0/-1) level of v_N in wurtzite AlN, alone and with a neighbouring defect"], "method": "Every value is calculated by DFT, and not measured, in our plane-wave PAW DFT code. Each is under its method's name: the screened hybrid HSE06; DD-r²SCAN, which is r²SCAN with a share of 1/ε∞ = 0.236 of unscreened exact exchange; the middle-range hybrid HISS; or plain r²SCAN, whose gap is too narrow. The cell has 160 sites, on r²SCAN's lattice, with one mean-value k-point and smooth cutoffs centred on 480 eV (HSE06 and HISS) and 510 eV (DD-r²SCAN and r²SCAN). Each charge's start came from a search of many sites, shapes and spins in r²SCAN and HSE06, on an earlier build. HSE06 relaxed those starts. To find two states that a downhill path joins, one charge's structure is then given the other charge and relaxed. Each method relaxed both states at those spins, and followed each along the line through the minima, with closed shells kept unpolarised. Lower electronic states were searched for at both minima's structures, and not at the other points. The points take a looser SCF tolerance than the default, which moved a test's energy by under 0.2 meV. Where the carrier leaves its orbital on the defect, the difference of the two curves is extended as a straight line. Levels have Kumagai and Oba's correction (Phys. Rev. B 89, 195205), and count from that method's own band edges. The ions beyond the cell are added, as a second vibration that a point charge displaces, to the relaxation energies, Huang–Rhys factors, light, barriers and cross-sections. Cross-sections follow Alkauskas, Yan and Van de Walle (Phys. Rev. B 90, 075202), on each method's anharmonic curves. All take HSE06's electron–phonon coupling with the bands within 26 meV of the edge, uncorrected for the cell's charge, and a point charge's Sommerfeld factor at HSE06's harmonic mean mass. That analysis is by our own code. There is no spin–orbit coupling, dispersion term, vibrational entropy or narrowing of the gap by vibrations.", "lab_check": {"result": "This kind missed most of the marks that were set before it was compared with measurements. Only its levels passed. The figures are HSE06's, mostly for Si, Ge and GaN, and no gate oxide or silicon nitride was checked.", "levels": "Passed in HSE06 and DD-r²SCAN, and missed in the other two. 55 of 57 were found, and missed by 0.13 eV on average (10% of the gap), and by up to 0.67. DD-r²SCAN's missed by 0.13, HISS's by 0.18 and r²SCAN's by 0.28. Differences within a host missed by 0.14 eV, which is 90% of their mean size, though those over 0.2 eV had the right sign in 93% of pairs. The only three in oxides (Ga₂O₃ and ZnO) were all about 0.4 eV too shallow (34 to 71% of their depth). HSE06's gaps of GaN and AlN are 8% too narrow, and the other hybrids' 5 to 16% too wide. Oxides' gaps may be further off.", "relaxation_energies": "Missed. 20 were too large by 0.17 eV on average (53% of the measured mean), as an offset and not a factor, and the other hybrids' were larger still. In GaN about 0.07 eV of that comes from how the measured ones are defined. Changes within a host were good to 28%, and those over 0.1 eV had the right sign in 96% of pairs. Ten phonon energies were 37% too low, largely as they leave out the ions beyond the cell.", "light": "Missed. All 16 energies were too low, by 0.45 eV on average (17%; DD-r²SCAN's missed by 12% and HISS's by 11%) and by up to 1.3 in ZnO, though changes over 0.2 eV within a host all had the right sign. Ten widths in GaN were within 11% on average, but their order was unreliable.", "cross_sections": "Missed badly. 30 of 44 got a value. The 16 that release under three times their relaxation energy were off by a median factor of 10, and by up to 10⁵. The other 14 were off by a median factor of about 6,000, and by up to 10¹⁰ or more, nearly all too low, as were all 7 at attractive centres.", "barriers": "Missed. The cross-sections' own had a value for only 11, which missed by 0.02 eV on average, or as much as their size. Of the 16 classical barriers on the curves, 8 were under 0.1 eV, and the rest were 0.12 to 2.3 eV. So a high barrier or a small cross-section here doesn't show that the real capture is slow."}, "known_error": "A random sample, of 69 levels of 25 defects, was repeated in HSE06 in a cell about twice as large, at one k-point. In gaps over 2 eV the levels moved by 0.3% of the gap on average, the relaxation energies by 1.5% of their mean and the barriers by 5% of theirs. In narrower gaps those were 1.3%, 7% and 27%, the last mostly in a few cases. Cross-sections typically moved under twofold, but at worst by over 10⁵ (in Ge). By the later, fuller set of those repeats, about one in nine distances between the minima, and one in seven Huang–Rhys factors, moved by 10% or more. Searching 26 crossings in all coordinates changed their barriers by about 20% of their mean, and lowered 5 by over 0.1 eV. In a small cell, VASP's HSE06 repeated 172 sums of the two relaxation energies to 0.3% of their mean in the wider gaps, and to 0.5% in the narrower. In one more it ended in another electronic state, and was 55% higher. A barrier that rests on an extended curve is rough. Searching 61 defects again, with three times the random moves, found a lower state at 7 of their 183 stable charges (4%).", "definitions": "Q is the mass-weighted distance along the straight line from the higher charge's minimum (x = 0) to the lower's (x = 1). A charge's relaxation energy is its energy at the other's structure above its own minimum. Its phonon energy is from the cell's curvature along Q about that minimum, and its Huang–Rhys factor counts the phonons in its relaxation. A barrier on the curves is the least classical energy at which the two states meet, with the carrier at its band's edge. Tunnelling or a crossing off the line can make a real activation energy far lower, and a repulsive centre's field adds to it. Marcus's is (released − λ)²/4λ, for the mean relaxation energy λ, where the two are within twofold. A capture is inverted if it releases more than the final charge's relaxation energy. Light's energies are vertical ones, between the level and that band's edge. They're given where they lie in the gap and both charges keep the carrier on the defect, and don't show that it glows. A width is at half height, for a Gaussian. It takes one vibration along the line for all those in the cell, and so is narrower than they would give wherever soft and stiff ones both take part. A cross-section is for direct capture by many phonons alone, into one final structure, and is the coefficient over √(3kT/m), with the density-of-states mass. It leaves out capture through excited or hydrogen-like states, other vibrations, Auger capture and light, so a real one can be far larger. The carrier is taken to be in its band, though many oxides trap holes by themselves. A host's atom between the sites, with an empty site beside it, has sometimes just swung aside by about 1 Å, with its bonds whole. A small v is a vacancy.", "band_gap_eV": {"HSE06": 5.59, "DD-r²SCAN": 6.65, "HISS": 6.62, "r²SCAN": 4.91}, "level_above_valence_band_eV": {"HSE06": 4.23, "DD-r²SCAN": 4.71, "HISS": 4.77, "r²SCAN": 3.61}, "distance_between_the_minima_u½Å": {"HSE06": 1.33, "DD-r²SCAN": 1.33, "HISS": 1.33, "r²SCAN": 1.31}, "longest_move_of_an_atom_Å": {"HSE06": 0.1, "DD-r²SCAN": 0.1, "HISS": 0.1, "r²SCAN": 0.1}, "part_of_each_relaxation_energy_from_ions_beyond_the_cell_eV": 0.2, "states": [{"charge": 0, "net_spin_μB": 1, "structure_in_HSE06": "One Sc lies on a 4-fold site of Al, with 4 N at 2.07 to 2.88 Å. A 4-fold site of N is empty, 1.73 Å from the Sc.", "relaxation_energy_eV": {"HSE06": 0.75, "DD-r²SCAN": 0.79, "HISS": 0.81, "r²SCAN": 0.74}, "phonon_energy_meV": {"HSE06": 51, "DD-r²SCAN": 53, "HISS": 53, "r²SCAN": 51}, "Huang_Rhys_factor": {"HSE06": 13.0, "DD-r²SCAN": 13.0, "HISS": 13.0, "r²SCAN": 12.0}}, {"charge": -1, "net_spin_μB": 2, "structure_in_HSE06": "One Sc lies on a 4-fold site of Al, with 3 N at 2.11 to 2.15 Å. A 4-fold site of N is empty, 1.65 Å from the Sc.", "relaxation_energy_eV": {"HSE06": 0.73, "DD-r²SCAN": 0.78, "HISS": 0.79, "r²SCAN": 0.73}, "phonon_energy_meV": {"HSE06": 51, "DD-r²SCAN": 53, "HISS": 54, "r²SCAN": 52}, "Huang_Rhys_factor": {"HSE06": 12.0, "DD-r²SCAN": 13.0, "HISS": 13.0, "r²SCAN": 12.0}}], "electron_capture": {"reaction": "Sc_Al–v_N(0) + e⁻ → Sc_Al–v_N(-1)", "centre": "neutral", "energy_released_eV": {"HSE06": 1.37, "DD-r²SCAN": 1.94, "HISS": 1.85, "r²SCAN": 1.3}, "Marcus's_barrier_eV": {"HSE06": 0.13, "DD-r²SCAN": 0.42, "HISS": 0.35, "r²SCAN": 0.11}, "emitted_light_eV": {"HSE06": 0.63, "DD-r²SCAN": 1.16, "HISS": 1.06, "r²SCAN": 0.57}, "its_width_at_0_K_eV": {"DD-r²SCAN": 0.53, "HISS": 0.54}, "absorbed_light_that_frees_the_carrier_eV": {"HSE06": 2.12, "DD-r²SCAN": 2.73, "HISS": 2.66, "r²SCAN": 2.04}, "direct_multiphonon_cross_section_at_300_K_cm²": {"HSE06": 5.6e-18, "DD-r²SCAN": 3.3e-20, "HISS": 1.1e-19, "r²SCAN": 8.9e-18}, "its_range_among_the_hybrids_in_decades": 2.2, "in_HSE06": {"coupling_eV_per_u½Å": 0.0059, "coupling_taken_at": "Sc_Al–v_N(-1)", "Sommerfeld_factor_at_300_K": 1.0, "coefficient_at_300_K_cm³_per_s": 1.2e-10, "cross_section_cm²": {"150 K": 5.8e-18, "450 K": 6.8e-18}, "its_activation_energy_near_300_K_eV": 0.01}}, "hole_capture": {"reaction": "Sc_Al–v_N(-1) + h⁺ → Sc_Al–v_N(0)", "centre": "attractive", "energy_released_eV": {"HSE06": 4.23, "DD-r²SCAN": 4.71, "HISS": 4.77, "r²SCAN": 3.61}, "barrier_rests_on_an_extended_curve_in": "HSE06, DD-r²SCAN, HISS and r²SCAN", "barrier_on_the_curves_eV": {"HSE06": "over 2.5", "DD-r²SCAN": "over 2.5", "HISS": "over 2.5", "r²SCAN": "over 2.5"}, "Marcus's_barrier_eV": {"HSE06": "over 2.5", "DD-r²SCAN": "over 2.5", "HISS": "over 2.5", "r²SCAN": "over 2.5"}, "emitted_light_eV": {"HSE06": 3.48, "DD-r²SCAN": 3.91, "HISS": 3.96, "r²SCAN": 2.87}, "its_width_at_0_K_eV": {"HSE06": 0.53, "DD-r²SCAN": 0.55, "HISS": 0.56, "r²SCAN": 0.53}, "absorbed_light_that_frees_the_carrier_eV": {"HSE06": 4.96, "DD-r²SCAN": 5.48, "HISS": 5.55, "r²SCAN": 4.33}, "doubts_on_the_cross_section": "In HSE06 the capture releases over three times its relaxation energy, where one vibration gives far too little, and other routes usually take over. An attractive centre often captures much faster through its hydrogen-like states.", "direct_multiphonon_cross_section_at_300_K_cm²": {"HSE06": "under 1e-24", "DD-r²SCAN": "under 1e-24", "HISS": "under 1e-24", "r²SCAN": "under 1e-24"}, "in_HSE06": {"coupling_eV_per_u½Å": 0.02, "coupling_taken_at": "Sc_Al–v_N(0)", "Sommerfeld_factor_at_300_K": 16.0}}, "agreement_between_methods": {"the_level_lies": {"in the gap's upper half": "HSE06, DD-r²SCAN, HISS and r²SCAN"}, "the_lower_barrier_on_the_curves_is": {"the electron's": "HSE06, DD-r²SCAN, HISS and r²SCAN"}, "the_electron's_capture_is": {"inverted": "HSE06, DD-r²SCAN, HISS and r²SCAN"}, "the_hole's_capture_is": {"inverted": "HSE06, DD-r²SCAN, HISS and r²SCAN"}, "range_of_λ_among_the_hybrids_as_percent_of_its_mean": 7}, "atoms_in_HSE06": {"orbital_that_takes_the_carrier": "By Löwdin's projections at x = 0.5 and one k-point, which can make like atoms differ, it has 34% on Sc1 (mostly d), 17% on Al1 (mostly p), 7% on Al3 (mostly p) and 7% on Al2 (mostly p), and 3% on the half of the atoms that is furthest from the defect.", "bonds_and_near_distances_that_change_most_Å_from_0_to_-1": ["Al2–Al3 3.206 → 3.040", "Al3–Sc1 2.996 → 2.874", "Al2–Sc1 2.990 → 2.870", "Sc1–Al1 2.93 → 2.82", "N4–Sc1 2.877 → 2.945", "N3–Sc1 2.083 → 2.150", "Al5–N4 1.957 → 1.901", "Al4–N7 1.890 → 1.931", "N6–Al3 1.887 → 1.927", "N5–Al2 1.887 → 1.927"], "shortest_distances_between_a_vacancy's_neighbours_Å": ["Al–Sc 2.93 → 2.82 (3.07 in the perfect crystal)", "Al–Sc 2.99 → 2.87 (3.11 in the perfect crystal)", "Al–Sc 3.00 → 2.87 (3.11 in the perfect crystal)", "Al–Al 3.02 → 3.02 (3.07 in the perfect crystal)", "Al–Al 3.02 → 3.02 (3.07 in the perfect crystal)", "Al–Al 3.21 → 3.04 (3.11 in the perfect crystal)"], "columns": "atom | place at x = 0, in Å from the defect's middle | move to x = 1, in Å | moments at x = 0 and 1, in μB | Bader charges likewise", "nearest_atoms": ["Sc1 | -0.72 0.41 0.24 | 0.06 -0.04 -0.03 | 0.34 0.63 | 1.71 1.58", "Al1 | 0.77 -0.45 -2.13 | -0.05 0.03 0.01 | 0.05 0.21 | 2.01 1.68", "Al2 | 2.27 0.54 0.31 | -0.07 -0.06 0.05 | 0.14 0.21 | 1.72 1.67", "Al3 | 0.67 -2.24 0.30 | 0.02 0.09 0.05 | 0.13 0.21 | 1.73 1.67", "N1 | -0.83 2.42 -0.28 | 0.01 0.00 -0.01 | 0.01 0.01 | -2.36 -2.38", "N2 | -2.51 -0.49 -0.28 | 0.00 -0.01 -0.01 | 0.01 0.01 | -2.36 -2.38", "N3 | -0.83 0.48 2.32 | -0.01 0.00 0.03 | 0.00 0.02 | -2.35 -2.40", "N4 | -0.82 0.47 -2.63 | -0.05 0.03 -0.09 | 0.01 0.06 | -2.48 -2.50", "Al4 | 0.73 -0.42 2.86 | 0.00 0.00 -0.05 | 0.01 0.06 | 2.48 2.48", "N5 | 2.31 2.34 -0.25 | -0.01 -0.03 0.02 | 0.05 0.05 | -2.50 -2.50", "N6 | -0.88 -3.17 -0.25 | 0.02 0.02 0.01 | 0.05 0.05 | -2.50 -2.50", "Al5 | -0.83 0.48 -4.59 | -0.01 0.01 -0.03 | 0.00 0.01 | 2.48 2.48", "N7 | 0.73 -0.42 4.75 | 0.01 0.00 -0.01 | 0.00 0.00 | -2.48 -2.48"]}, "curves_in_HSE06": {"columns": "x | Q in u½Å | the cell's energy in eV above its own minimum, of Sc_Al–v_N(0) | of Sc_Al–v_N(-1). Brackets mark a point that the curve leaves out, as one charge's electrons are changing their state there or before it, and a dash one that wasn't obtained.", "points": ["-2.22 | -2.95 | 2.594 | –", "-1.62 | -2.15 | 1.396 | (3.305)", "-1.05 | -1.40 | 0.597 | 2.127", "-0.51 | -0.67 | 0.139 | 1.179", "0.00 | 0.00 | 0.000 | 0.532", "0.25 | 0.33 | 0.034 | 0.302", "0.50 | 0.66 | 0.137 | 0.136", "0.75 | 1.00 | 0.309 | 0.034", "1.00 | 1.33 | 0.552 | 0.000", "1.51 | 2.00 | (1.070) | 0.144", "2.03 | 2.70 | – | 0.606", "2.56 | 3.40 | – | 1.405", "3.11 | 4.13 | – | 2.605"]}, "host_crystal": {"primitive_cell_Å": ["3.1071 0.0000 0.0000", "-1.5536 2.6908 0.0000", "0.0000 0.0000 4.9789"], "supercell_matrix": [[-4, 0, 0], [1, -2, 2], [2, 5, 0]], "nearest_image_Å": 12.4, "means_over_directions_in_r²SCAN": {"optical_permittivity": 4.24, "static_permittivity": 8.23, "mean_longitudinal_optical_phonon_meV": 113}, "masses_of_one_band_and_valley_in_HSE06": {"electron": {"density_of_states": 0.3, "harmonic_mean": 0.3}, "hole": {"density_of_states": 1.6, "harmonic_mean": 0.64}}}, "run_times": ["HSE06 relaxation and search for lower electronic states in our DFT code, 3 runs (159 atoms): 19 to 25 s each on one H100.", "HSE06 in our DFT code: both charges' relaxations, the points of both curves, and the searches for lower electronic states (159 atoms): 131 s on one H100.", "HSE06 relaxation of the perfect supercell, and band edges in the primitive cell, in our DFT code (160 atoms): 16 s on one H200.", "HSE06 electron–phonon couplings with the band edges in our DFT code (159 atoms): 94 s on one H100.", "DD-r²SCAN in our DFT code: both charges' relaxations, the points of both curves, and the searches for lower electronic states (159 atoms): 229 s on one H100.", "DD-r²SCAN relaxation of the perfect supercell, and band edges in the primitive cell, in our DFT code (160 atoms): 17 s on one H200.", "HISS in our DFT code: both charges' relaxations, the points of both curves, and the searches for lower electronic states (159 atoms): 213 s on one H100.", "HISS relaxation of the perfect supercell, and band edges in the primitive cell, in our DFT code (160 atoms): 34 s on one H200.", "r²SCAN in our DFT code: both charges' relaxations, the points of both curves, and the searches for lower electronic states (159 atoms): 576 s on 32 vCPUs (AMD EPYC 9755).", "r²SCAN relaxation of the perfect supercell, and band edges in the primitive cell, in our DFT code (160 atoms): 12 s on one H200."]}